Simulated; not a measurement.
{"formula": "Ca2NiRh3Si4", "space_group": "P-4m2", "property": "relaxed structure and formation energy", "method": {"name": "r²SCAN", "program": "dft", "known_error": "On magnetic metals in our tests, it missed measured formation enthalpies by 0.08 eV per atom and volumes by 2% on average. Its competing phases and elements may have used any of our builds. Put on one zero, their energies agreed within 0.13 meV per atom in nine of ten, but about one magnetic run in fifty ended in another state."}, "notes": ["A learned potential took the relaxation's first steps, and DFT finished it. No distortion of lower symmetry was looked for, except any that an order of spins or orbitals brings, so the crystal may be unstable against one.", "The hull is built from a list of measured and predicted phases of these elements, in the same method. Most of those were relaxed by a learned potential and then loosely by DFT, which in a few left the potential's cell as it was.", "In our tests the cohesive energies of 22 transition metals missed by 0.4 eV per atom on average, and a compound carries its elements' errors in proportion.", "The states at the Fermi level are averaged over about 0.1 eV.", "A label such as Rh1 counts that element's sites, in the structure's order.", "The formation energy is relative to fcc Ca, ferromagnetic fcc Ni, fcc Rh and diamond Si.", "Our list of phases has no other structure of this formula, so none was compared."], "caution": "Some of these results are doubtful; see the notes after them.", "structure": {"cell": {"a": 4.047, "c": 9.95}, "sites": [["Ca", "2g", 0, 0.5, 0.2491], ["Ni", "1a", 0, 0, 0], ["Rh", "1b", 0.5, 0.5, 0], ["Rh", "2g", 0, 0.5, 0.6303], ["Si", "1c", 0.5, 0.5, 0.5], ["Si", "1d", 0, 0, 0.5], ["Si", "2g", 0, 0.5, 0.8767]], "relaxed_in": "r²SCAN", "before_relaxation": {"source": "a calculated one from the Alexandria database", "space_group": "P-4m2", "cell": {"a": 4.115, "c": 9.859}, "sites": [["Ca", "2g", 0, 0.5, 0.2489], ["Ni", "1a", 0, 0, 0], ["Rh", "1b", 0.5, 0.5, 0], ["Rh", "2g", 0, 0.5, 0.6291], ["Si", "1c", 0.5, 0.5, 0.5], ["Si", "1d", 0, 0, 0.5], ["Si", "2g", 0, 0.5, 0.8774]]}}, "values": {"formation_energy_eV_per_atom": -0.839, "energy_above_hull_meV_per_atom": 108, "cohesive_energy_eV_per_atom": 5.22, "band_gap_eV": 0.0, "states_at_fermi_level_per_eV_per_atom": 0.59, "unenhanced_sommerfeld_coefficient_mJ_per_K2_per_mol_of_atoms": 1.38, "density_g_per_cm3": 5.71, "volume_Å3_per_atom": 16.3, "magnetic_order": "antiferromagnetic", "kind_of_order_is_decided_in_this_method": false, "net_moment_μB_per_formula_unit": 0.0, "dimensions_of_bonding": 3, "is_polar": false, "nearest_neighbours_Å": {"Ni–Si": 2.37, "Rh–Si": 2.37, "Ca–Rh": 3.1}, "neighbours": {"Ca": "6 Rh (4 at 3.10 and 2 at 3.20 Å), 8 Si (4 at 3.12 and 4 at 3.21 Å) and 2 Ni at 3.20 Å [1 more Si at 3.71 Å]", "Ni": "4 Si at 2.37 Å, 4 Rh at 2.86 Å and 4 Ca at 3.20 Å", "Rh1": "4 Si at 2.37 Å, 4 Ni at 2.86 Å and 4 Ca at 3.20 Å", "Rh2": "5 Si (4 at 2.40 and 1 at 2.45 Å) and 4 Ca at 3.10 Å", "Si1 and Si2": "4 Rh at 2.40 Å, 4 Si at 2.86 Å and 4 Ca at 3.21 Å", "Si3": "2 Ni at 2.37 Å, 3 Rh (2 at 2.37 and 1 at 2.45 Å) and 4 Ca at 3.12 Å [1 more Ca at 3.71 Å]"}, "shortest_distances_of_other_pairs_Å": {"Rh–Rh": 3.86}, "lowest_mixture_of_other_formulas": [{"formula": "CaRh2Si2", "space_group": "I4/mmm", "share_of_atoms": 0.75, "formation_energy_eV_per_atom": -1.046, "structure_is_from": "the Materials Project"}, {"formula": "CaNi2Si2", "space_group": "I4/mmm", "share_of_atoms": 0.25, "formation_energy_eV_per_atom": -0.653, "structure_is_from": "the Materials Project"}], "energy_above_that_mixture_meV_per_atom": 108}, "notes_on_the_results": {"notes": ["The magnetic order is undecided, since the lowest states are too close to rank with confidence. DFT often gives a metal weak moments that the real one lacks, so this one's may not be real."]}, "run_times": {"relaxation_and_ground_state": ["The learned potential PET-OMat, first guess at the structure, which DFT may not use (10 atoms): 7 s on 4 vCPUs (Intel Xeon).", "r²SCAN single point, 8 runs: from 11 s (10 atoms, 196 k-points, light settings) to 69 s (20 atoms, 100 k-points, spin-polarised, light settings) on 4 vCPUs (AMD EPYC), summing to 3.7 min.", "r²SCAN single point, 5 runs (spin-polarised): from 17 s (10 atoms, 576 k-points) to 46 s (20 atoms, 128 k-points, light settings) on 16 vCPUs (AMD EPYC), summing to 2.3 min.", "r²SCAN relaxation, 3 runs (spin-polarised, 5 steps): from 24 s (10 atoms, 256 k-points) to 46 s (20 atoms, 288 k-points) on 16 vCPUs (AMD EPYC), summing to 97 s.", "r²SCAN single point with band energies (20 atoms, 288 k-points, bands at 96 k-points, spin-polarised): 69 s on 16 vCPUs (Intel Xeon).", "Together these used 97 vCPU-minutes."]}}